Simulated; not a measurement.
{"material": "amorphous Al₂Hf₂O₇ on GaN", "family": "amorphous insulators on GaN and silicon carbide", "design": {"channel": "GaN", "host": "Hf", "guest": "Al", "share": 0.5, "nitrogen": 0}, "what": "one periodic stack of amorphous Al₂Hf₂O₇ and GaN(0001), with two interfaces", "formula": "Al20Ga120Hf20H18N120O79", "method": "Quenched from the melt with the learned potential PET-MAD, and partly relaxed in r²SCAN with the channel's inner planes held. The barriers use this stack's line-up, HSE06 edges for the channel, and dielectric-dependent PBE0 edges for the vibrating glass. The channel is two mirrored halves, whose backs are capped with hydrogen and face each other across a gap.", "check_against_measurements": {"summary": "Barriers for holes were compared with 18 photoemission values from three groups, mostly of simple oxides on GaN. A change of insulator within one group's values was 0.63 eV off, against 1.03 eV for predicting no change, but among the metal oxides alone it was hardly better than predicting no change. Barriers for electrons failed the same check (1.6 eV off, no better than no change), and oxynitrides, the interface's own dipole and the other properties are unchecked.", "properties": {"barrier for holes": {"bar": "missed, with an error in a change of 0.63 eV, where 0.5 was allowed and predicting no change gives 1.03", "least_change_taken_as_resolved": "0.65 eV"}}, "failed": {"barrier for electrons": "an error in a change of 1.63 eV, against a bar of 0.50 and 1.60 for predicting no change"}}, "known_limit": "Against 12 measured cases on GaN and SiC, ten of this method's conduction edges were within about 0.8 eV, as often high as low. MgO's was about 3 eV too low, and that of an oxide of Al and Ti 1.5 eV too high. So a change in the barrier for electrons between insulators was no better than predicting none.", "caveats": ["By our own rule, a cell is partly crystallised if its cations' strongest Bragg peak is over half a perfect crystal's. Glassy ones have 0.15 to 0.4 of it, and some lie between.", "The hybrid's gaps of these glasses can miss those of real films by about 2 eV either way. Silica's is 9.9 eV against a measured 8.9 (Afanas'ev and Stesmans, 2000), and MgO's barriers on GaN are 2.3 eV for holes and 0.1 for electrons, against a measured 1.2 and 2.8 (Supardan and colleagues, 2019)."], "against_photoemission": "This very pair wasn't compared. In the check's Al₂O₃ on GaN, the insulator's conduction edge over the channel's valence edge is 0.13 eV above the median of 3 series of measurements (whose values span 0.8 eV), and the barrier for holes is within 0.1 eV of the median of 2 series of measurements (whose values span 0.8 eV). In the check's Al₀.₆₄Ti₀.₃₆O₁.₆₈ on GaN, the insulator's conduction edge over the channel's valence edge is 1.55 eV above one group's measured value, and the barrier for holes is 0.66 eV above one group's measured value. In the check's HfO₂ on GaN, the barrier for holes is 0.31 eV above the median of 2 series of measurements (whose values span 1.3 eV). This design may miss by another amount.", "quench_ps": 13.8, "partly_crystallised": false, "strongest_bragg_peak_of_the_cations": 0.269, "barriers_ev": {"electrons": 2.399, "holes": 1.089}, "r2scan_gap_at_one_k_point_ev": 2.232, "largest_force_left_ev_angstrom": 0.092, "structure_from_learned_potential": {"lattice_angstrom": [[9.567, 5.524, 0.0], [-9.567, 5.524, 0.0], [0.0, 0.0, 43.409]], "sites_fractional": [["Ga", 0.9964, 0.5023, 0.6484], ["Ga", 0.1624, 0.8295, 0.6447], ["Ga", 0.994, 0.9929, 0.6476], ["Ga", 0.1619, 0.3324, 0.6482], ["Ga", 0.3303, 0.6668, 0.6431], ["Ga", 0.3324, 0.1648, 0.6457], ["Ga", 0.4924, 0.4971, 0.6467], ["Ga", 0.6592, 0.8294, 0.6457], ["Ga", 0.495, 0.0016, 0.6456], ["Ga", 0.6634, 0.3314, 0.647], ["Ga", 0.8199, 0.6619, 0.6471], ["Ga", 0.8246, 0.1622, 0.6468], ["N", 0.1606, 0.663, 0.6305], ["N", 0.3273, 0.9965, 0.6305], ["N", 0.1614, 0.1631, 0.6335], ["N", 0.3274, 0.4969, 0.6313], ["N", 0.4981, 0.8363, 0.6305], ["N", 0.4984, 0.334, 0.6314], ["N", 0.6573, 0.6637, 0.6309], ["N", 0.83, 0.9968, 0.6323], ["N", 0.6617, 0.1666, 0.6312], ["N", 0.8291, 0.4989, 0.6324], ["N", 0.9922, 0.8267, 0.6322], ["N", 0.9937, 0.3322, 0.6337], ["Ga", 0.1652, 0.6658, 0.5861], ["Ga", 0.333, 0.9997, 0.5861], ["Ga", 0.1658, 0.1662, 0.5874], ["Ga", 0.3328, 0.499, 0.5865], ["Ga", 0.5004, 0.8343, 0.586], ["Ga", 0.5005, 0.3338, 0.5867], ["Ga", 0.6654, 0.6661, 0.5864], ["Ga", 0.8332, 0.9996, 0.587], ["Ga", 0.6662, 0.167, 0.5865], ["Ga", 0.8332, 0.4999, 0.5872], ["Ga", 0.9986, 0.8323, 0.5869], ["Ga", 0.9994, 0.3337, 0.5877], ["N", 0.0, 0.5, 0.5718], ["N", 0.1667, 0.8333, 0.5718], ["N", 0.0, 0.0, 0.5718], ["N", 0.1667, 0.3333, 0.5718], ["N", 0.3333, 0.6667, 0.5718], ["N", 0.3333, 0.1667, 0.5718], ["N", 0.5, 0.5, 0.5718], ["N", 0.6667, 0.8333, 0.5718], ["N", 0.5, 0.0, 0.5718], ["N", 0.6667, 0.3333, 0.5718], ["N", 0.8333, 0.6667, 0.5718], ["N", 0.8333, 0.1667, 0.5718], ["Ga", 0.0, 0.5, 0.5267], ["Ga", 0.1667, 0.8333, 0.5267], ["Ga", 0.0, 0.0, 0.5267], ["Ga", 0.1667, 0.3333, 0.5267], ["Ga", 0.3333, 0.6667, 0.5267], ["Ga", 0.3333, 0.1667, 0.5267], ["Ga", 0.5, 0.5, 0.5267], ["Ga", 0.6667, 0.8333, 0.5267], ["Ga", 0.5, 0.0, 0.5267], ["Ga", 0.6667, 0.3333, 0.5267], ["Ga", 0.8333, 0.6667, 0.5267], ["Ga", 0.8333, 0.1667, 0.5267], ["N", 0.1667, 0.6667, 0.5119], ["N", 0.3333, 1.0, 0.5119], ["N", 0.1667, 0.1667, 0.5119], ["N", 0.3333, 0.5, 0.5119], ["N", 0.5, 0.8333, 0.5119], ["N", 0.5, 0.3333, 0.5119], ["N", 0.6667, 0.6667, 0.5119], ["N", 0.8333, 1.0, 0.5119], ["N", 0.6667, 0.1667, 0.5119], ["N", 0.8333, 0.5, 0.5119], ["N", 0.0, 0.8333, 0.5119], ["N", 1.0, 0.3333, 0.5119], ["Ga", 0.1667, 0.6667, 0.4669], ["Ga", 0.3333, 1.0, 0.4669], ["Ga", 0.1667, 0.1667, 0.4669], ["Ga", 0.3333, 0.5, 0.4669], ["Ga", 0.5, 0.8333, 0.4669], ["Ga", 0.5, 0.3333, 0.4669], ["Ga", 0.6667, 0.6667, 0.4669], ["Ga", 0.8333, 1.0, 0.4669], ["Ga", 0.6667, 0.1667, 0.4669], ["Ga", 0.8333, 0.5, 0.4669], ["Ga", 0.0, 0.8333, 0.4669], ["Ga", 1.0, 0.3333, 0.4669], ["N", 0.0, 0.5, 0.4521], ["N", 0.1667, 0.8333, 0.4521], ["N", 0.0, 0.0, 0.4521], ["N", 0.1667, 0.3333, 0.4521], ["N", 0.3333, 0.6667, 0.4521], ["N", 0.3333, 0.1667, 0.4521], ["N", 0.5, 0.5, 0.4521], ["N", 0.6667, 0.8333, 0.4521], ["N", 0.5, 0.0, 0.4521], ["N", 0.6667, 0.3333, 0.4521], ["N", 0.8333, 0.6667, 0.4521], ["N", 0.8333, 0.1667, 0.4521], ["Ga", 0.0, 0.5, 0.407], ["Ga", 0.1667, 0.8333, 0.407], ["Ga", 0.0, 0.0, 0.407], ["Ga", 0.1667, 0.3333, 0.407], ["Ga", 0.3333, 0.6667, 0.407], ["Ga", 0.3333, 0.1667, 0.407], ["Ga", 0.5, 0.5, 0.407], ["Ga", 0.6667, 0.8333, 0.407], ["Ga", 0.5, 0.0, 0.407], ["Ga", 0.6667, 0.3333, 0.407], ["Ga", 0.8333, 0.6667, 0.407], ["Ga", 0.8333, 0.1667, 0.407], ["N", 0.1667, 0.6667, 0.3923], ["N", 0.3333, 1.0, 0.3923], ["N", 0.1667, 0.1667, 0.3923], ["N", 0.3333, 0.5, 0.3923], ["N", 0.5, 0.8333, 0.3923], ["N", 0.5, 0.3333, 0.3923], ["N", 0.6667, 0.6667, 0.3923], ["N", 0.8333, 1.0, 0.3923], ["N", 0.6667, 0.1667, 0.3923], ["N", 0.8333, 0.5, 0.3923], ["N", 0.0, 0.8333, 0.3923], ["N", 1.0, 0.3333, 0.3923], ["H", 0.3333, 1.0, 0.3688], ["H", 0.1667, 0.1667, 0.3688], ["H", 0.3333, 0.5, 0.3688], ["H", 0.5, 0.8333, 0.3688], ["H", 0.6667, 0.6667, 0.3688], ["H", 0.6667, 0.1667, 0.3688], ["H", 0.8333, 0.5, 0.3688], ["H", 0.0, 0.8333, 0.3688], ["H", 1.0, 0.3333, 0.3688], ["Ga", 0.0009, 0.4983, 0.0013], ["Ga", 0.1698, 0.8323, 0.0009], ["Ga", 0.0044, 0.004, 0.9993], ["Ga", 0.1765, 0.339, 0.9979], ["Ga", 0.3354, 0.6628, 0.0018], ["Ga", 0.3362, 0.1655, 0.001], ["Ga", 0.5142, 0.5013, 0.9974], ["Ga", 0.6696, 0.8321, 0.0015], ["Ga", 0.5017, 0.9966, 0.0028], ["Ga", 0.6637, 0.3275, 0.0038], ["Ga", 0.8364, 0.6681, 0.9989], ["Ga", 0.8367, 0.1632, 0.001], ["N", 0.168, 0.6648, 0.0153], ["N", 0.3344, 0.9991, 0.0158], ["N", 0.1712, 0.1705, 0.0137], ["N", 0.3439, 0.5003, 0.0136], ["N", 0.501, 0.8303, 0.0156], ["N", 0.4995, 0.3313, 0.0157], ["N", 0.6723, 0.668, 0.0151], ["N", 0.8379, 0.9991, 0.0155], ["N", 0.6696, 0.162, 0.0165], ["N", 0.8322, 0.4991, 0.0148], ["N", 0.0039, 0.8352, 0.0139], ["N", 0.0068, 0.3319, 0.0143], ["Ga", 0.1668, 0.6666, 0.0602], ["Ga", 0.3331, 0.0001, 0.0604], ["Ga", 0.167, 0.1675, 0.0593], ["Ga", 0.3351, 0.4993, 0.0592], ["Ga", 0.5003, 0.8327, 0.0604], ["Ga", 0.4994, 0.3337, 0.0602], ["Ga", 0.6672, 0.6663, 0.0597], ["Ga", 0.8342, 0.9999, 0.0601], ["Ga", 0.6674, 0.1658, 0.0609], ["Ga", 0.8334, 0.5008, 0.0599], ["Ga", 0.0001, 0.8336, 0.0593], ["Ga", 0.0014, 0.3329, 0.0595], ["N", 0.0, 0.5, 0.0746], ["N", 0.1667, 0.8333, 0.0746], ["N", 0.0, 0.0, 0.0746], ["N", 0.1667, 0.3333, 0.0746], ["N", 0.3333, 0.6667, 0.0746], ["N", 0.3333, 0.1667, 0.0746], ["N", 0.5, 0.5, 0.0746], ["N", 0.6667, 0.8333, 0.0746], ["N", 0.5, 0.0, 0.0746], ["N", 0.6667, 0.3333, 0.0746], ["N", 0.8333, 0.6667, 0.0746], ["N", 0.8333, 0.1667, 0.0746], ["Ga", 0.0, 0.5, 0.1197], ["Ga", 0.1667, 0.8333, 0.1197], ["Ga", 0.0, 0.0, 0.1197], ["Ga", 0.1667, 0.3333, 0.1197], ["Ga", 0.3333, 0.6667, 0.1197], ["Ga", 0.3333, 0.1667, 0.1197], ["Ga", 0.5, 0.5, 0.1197], ["Ga", 0.6667, 0.8333, 0.1197], ["Ga", 0.5, 0.0, 0.1197], ["Ga", 0.6667, 0.3333, 0.1197], ["Ga", 0.8333, 0.6667, 0.1197], ["Ga", 0.8333, 0.1667, 0.1197], ["N", 0.1667, 0.6667, 0.1344], ["N", 0.3333, 1.0, 0.1344], ["N", 0.1667, 0.1667, 0.1344], ["N", 0.3333, 0.5, 0.1344], ["N", 0.5, 0.8333, 0.1344], ["N", 0.5, 0.3333, 0.1344], ["N", 0.6667, 0.6667, 0.1344], ["N", 0.8333, 1.0, 0.1344], ["N", 0.6667, 0.1667, 0.1344], ["N", 0.8333, 0.5, 0.1344], ["N", 0.0, 0.8333, 0.1344], ["N", 1.0, 0.3333, 0.1344], ["Ga", 0.1667, 0.6667, 0.1795], ["Ga", 0.3333, 1.0, 0.1795], ["Ga", 0.1667, 0.1667, 0.1795], ["Ga", 0.3333, 0.5, 0.1795], ["Ga", 0.5, 0.8333, 0.1795], ["Ga", 0.5, 0.3333, 0.1795], ["Ga", 0.6667, 0.6667, 0.1795], ["Ga", 0.8333, 1.0, 0.1795], ["Ga", 0.6667, 0.1667, 0.1795], ["Ga", 0.8333, 0.5, 0.1795], ["Ga", 0.0, 0.8333, 0.1795], ["Ga", 1.0, 0.3333, 0.1795], ["N", 0.0, 0.5, 0.1942], ["N", 0.1667, 0.8333, 0.1942], ["N", 0.0, 0.0, 0.1942], ["N", 0.1667, 0.3333, 0.1942], ["N", 0.3333, 0.6667, 0.1942], ["N", 0.3333, 0.1667, 0.1942], ["N", 0.5, 0.5, 0.1942], ["N", 0.6667, 0.8333, 0.1942], ["N", 0.5, 0.0, 0.1942], ["N", 0.6667, 0.3333, 0.1942], ["N", 0.8333, 0.6667, 0.1942], ["N", 0.8333, 0.1667, 0.1942], ["Ga", 0.0, 0.5, 0.2393], ["Ga", 0.1667, 0.8333, 0.2393], ["Ga", 0.0, 0.0, 0.2393], ["Ga", 0.1667, 0.3333, 0.2393], ["Ga", 0.3333, 0.6667, 0.2393], ["Ga", 0.3333, 0.1667, 0.2393], ["Ga", 0.5, 0.5, 0.2393], ["Ga", 0.6667, 0.8333, 0.2393], ["Ga", 0.5, 0.0, 0.2393], ["Ga", 0.6667, 0.3333, 0.2393], ["Ga", 0.8333, 0.6667, 0.2393], ["Ga", 0.8333, 0.1667, 0.2393], ["N", 0.1667, 0.6667, 0.2541], ["N", 0.3333, 1.0, 0.2541], ["N", 0.1667, 0.1667, 0.2541], ["N", 0.3333, 0.5, 0.2541], ["N", 0.5, 0.8333, 0.2541], ["N", 0.5, 0.3333, 0.2541], ["N", 0.6667, 0.6667, 0.2541], ["N", 0.8333, 1.0, 0.2541], ["N", 0.6667, 0.1667, 0.2541], ["N", 0.8333, 0.5, 0.2541], ["N", 0.0, 0.8333, 0.2541], ["N", 1.0, 0.3333, 0.2541], ["H", 0.3333, 1.0, 0.2776], ["H", 0.1667, 0.1667, 0.2776], ["H", 0.3333, 0.5, 0.2776], ["H", 0.5, 0.8333, 0.2776], ["H", 0.6667, 0.6667, 0.2776], ["H", 0.6667, 0.1667, 0.2776], ["H", 0.8333, 0.5, 0.2776], ["H", 0.0, 0.8333, 0.2776], ["H", 1.0, 0.3333, 0.2776], ["O", 0.9718, 0.7136, 0.7334], ["Hf", 0.8297, 0.5276, 0.7178], ["O", 0.4401, 0.0815, 0.8268], ["O", 0.0213, 0.8713, 0.7928], ["O", 0.2939, 0.1364, 0.7826], ["O", 0.1429, 0.4042, 0.8424], ["O", 0.3824, 0.8817, 0.7901], ["O", 0.758, 0.7956, 0.7391], ["O", 0.4874, 0.9954, 0.6888], ["O", 0.3337, 0.8297, 0.7303], ["O", 0.6266, 0.4817, 0.7339], ["O", 0.6638, 0.7744, 0.8505], ["O", 0.4276, 0.6023, 0.9033], ["Al", 0.4884, 0.1396, 0.9432], ["O", 0.8266, 0.2295, 0.9019], ["Hf", 0.1261, 0.0778, 0.8572], ["O", 0.8632, 0.1611, 0.7407], ["O", 0.0058, 0.5484, 0.6906], ["Al", 0.6231, 0.64, 0.7155], ["O", 0.4987, 0.1728, 0.7365], ["O", 0.1821, 0.8314, 0.9574], ["Hf", 0.231, 0.2109, 0.9269], ["O", 0.4674, 0.9809, 0.9599], ["O", 0.0873, 0.2014, 0.8933], ["Hf", 0.2783, 0.4397, 0.7254], ["Hf", 0.1448, 0.6519, 0.8863], ["Al", 0.1851, 0.6799, 0.7075], ["O", 0.6699, 0.2802, 0.8522], ["O", 0.7707, 0.6392, 0.6885], ["O", 0.5856, 0.9513, 0.8401], ["O", 0.7917, 0.3662, 0.7473], ["Al", 0.7738, 0.9617, 0.8371], ["Al", 0.9275, 0.6931, 0.8098], ["O", 0.1999, 0.0038, 0.7303], ["Al", 0.4619, 0.2912, 0.7675], ["O", 0.8247, 0.1536, 0.9581], ["O", 0.2459, 0.5422, 0.794], ["Hf", 0.9408, 0.1661, 0.7822], ["O", 0.3536, 0.2965, 0.735], ["Al", 0.0512, 0.8692, 0.7116], ["O", 0.0246, 0.7205, 0.9017], ["Hf", 0.4624, 0.7442, 0.8685], ["O", 0.1051, 0.7125, 0.8065], ["Al", 0.8683, 0.8588, 0.7744], ["O", 0.8706, 0.686, 0.8501], ["O", 0.813, 0.9655, 0.7973], ["Hf", 0.2548, 0.355, 0.8122], ["Al", 0.3334, 0.8223, 0.944], ["O", 0.3356, 0.7908, 0.9048], ["Hf", 0.3657, 0.7101, 0.7672], ["O", 0.2253, 0.3679, 0.9545], ["Hf", 0.7773, 0.4863, 0.8652], ["O", 0.4275, 0.5533, 0.847], ["O", 0.9423, 0.3411, 0.7959], ["Hf", 0.0018, 0.3021, 0.8741], ["O", 0.1359, 0.4839, 0.9075], ["O", 0.6325, 0.8102, 0.6888], ["O", 0.6761, 0.6058, 0.8944], ["O", 0.8579, 0.6867, 0.9561], ["Al", 0.1843, 0.1357, 0.7517], ["O", 0.0198, 0.0227, 0.9566], ["O", 0.5837, 0.4485, 0.8489], ["O", 0.3791, 0.1675, 0.6861], ["Hf", 0.2331, 0.9378, 0.8038], ["Al", 0.5016, 0.3291, 0.7072], ["O", 0.8614, 0.8602, 0.9106], ["Al", 0.7651, 0.336, 0.7891], ["O", 0.1665, 0.0256, 0.9045], ["O", 0.6399, 0.274, 0.9622], ["O", 0.618, 0.9558, 0.733], ["O", 0.9156, 0.9486, 0.8554], ["O", 0.3868, 0.3419, 0.9031], ["Al", 0.2868, 0.527, 0.931], ["O", 0.4811, 0.4786, 0.6896], ["O", 0.5695, 0.5028, 0.958], ["Hf", 0.0759, 0.5235, 0.8169], ["O", 0.6736, 0.8454, 0.9598], ["Al", 0.7095, 0.567, 0.9329], ["O", 0.3319, 0.6944, 0.6846], ["O", 0.6701, 0.3334, 0.6907], ["O", 0.5905, 0.3184, 0.7951], ["O", 0.3228, 0.6653, 0.9586], ["Hf", 0.7873, 0.9785, 0.9305], ["Al", 0.4846, 0.8367, 0.7058], ["Hf", 0.8179, 0.3308, 0.9388], ["O", 0.6423, 0.9341, 0.898], ["O", 0.8584, 0.5019, 0.8117], ["Al", 0.4882, 0.492, 0.8801], ["O", 0.4409, 0.4333, 0.7889], ["Al", 0.8059, 0.7771, 0.8731], ["O", 0.9675, 0.9521, 0.6905], ["Hf", 0.649, 0.1089, 0.8745], ["O", 0.4604, 0.6388, 0.7329], ["O", 0.1949, 0.5633, 0.7364], ["Hf", 0.5801, 0.6106, 0.8113], ["Hf", 0.8153, 0.9801, 0.7171], ["O", 0.0784, 0.1646, 0.8182], ["O", 0.7675, 0.4543, 0.913], ["O", 0.7842, 0.1233, 0.6878], ["Hf", 0.0307, 0.8581, 0.9311], ["O", 0.1684, 0.8333, 0.688], ["O", 0.9763, 0.4716, 0.9602], ["Hf", 0.6856, 0.1677, 0.7256], ["O", 0.2718, 0.689, 0.8506], ["O", 0.3251, 0.2495, 0.8412], ["Al", 0.3573, 0.0207, 0.7123], ["O", 0.7721, 0.6884, 0.7938], ["O", 0.5351, 0.1325, 0.9061], ["Al", 0.5379, 0.0187, 0.8064], ["O", 0.5256, 0.7338, 0.7931], ["O", 0.9873, 0.0259, 0.7516], ["O", 0.84, 0.1422, 0.8503], ["O", 0.3487, 0.1611, 0.9574], ["O", 0.1757, 0.9397, 0.8458], ["O", 0.9747, 0.4853, 0.8627], ["Al", 0.5039, 0.2656, 0.8328], ["O", 0.6859, 0.1426, 0.7859], ["O", 0.1583, 0.2886, 0.7647], ["O", 0.1697, 0.3456, 0.69]]}, "structure_after_r2scan": {"lattice_angstrom": [[9.567, 5.524, 0.0], [-9.567, 5.524, 0.0], [0.0, 0.0, 43.409]], "sites_fractional": [["Ga", 0.997, 0.5034, 0.6479], ["Ga", 0.1633, 0.8309, 0.6444], ["Ga", 0.9945, 0.9939, 0.6474], ["Ga", 0.1634, 0.3341, 0.6482], ["Ga", 0.3307, 0.6678, 0.6432], ["Ga", 0.3337, 0.1661, 0.6455], ["Ga", 0.4942, 0.4984, 0.6462], ["Ga", 0.66, 0.8301, 0.6457], ["Ga", 0.4961, 0.0025, 0.6452], ["Ga", 0.6645, 0.3325, 0.6466], ["Ga", 0.8214, 0.663, 0.6469], ["Ga", 0.8257, 0.1627, 0.6462], ["N", 0.1615, 0.6644, 0.6303], ["N", 0.3285, 0.9978, 0.6304], ["N", 0.1623, 0.1644, 0.6335], ["N", 0.3286, 0.4984, 0.6313], ["N", 0.4988, 0.837, 0.6305], ["N", 0.4995, 0.3349, 0.6311], ["N", 0.659, 0.6651, 0.6308], ["N", 0.8307, 0.9971, 0.632], ["N", 0.6627, 0.1675, 0.6309], ["N", 0.8299, 0.5, 0.6321], ["N", 0.9933, 0.8281, 0.632], ["N", 0.995, 0.3333, 0.6335], ["Ga", 0.1654, 0.666, 0.586], ["Ga", 0.333, 0.9998, 0.586], ["Ga", 0.1659, 0.1664, 0.5875], ["Ga", 0.3329, 0.4992, 0.5866], ["Ga", 0.5005, 0.8344, 0.5861], ["Ga", 0.5006, 0.334, 0.5866], ["Ga", 0.6657, 0.6663, 0.5864], ["Ga", 0.8331, 0.9995, 0.5869], ["Ga", 0.6662, 0.1671, 0.5864], ["Ga", 0.8331, 0.5001, 0.5871], ["Ga", 0.9986, 0.8324, 0.5869], ["Ga", 0.9996, 0.3339, 0.5877], ["N", 0.0, 0.5, 0.5718], ["N", 0.1667, 0.8333, 0.5718], ["N", 0.0, 0.0, 0.5718], ["N", 0.1667, 0.3333, 0.5718], ["N", 0.3333, 0.6667, 0.5718], ["N", 0.3333, 0.1667, 0.5718], ["N", 0.5, 0.5, 0.5718], ["N", 0.6667, 0.8333, 0.5718], ["N", 0.5, 0.0, 0.5718], ["N", 0.6667, 0.3333, 0.5718], ["N", 0.8333, 0.6667, 0.5718], ["N", 0.8333, 0.1667, 0.5718], ["Ga", 0.0, 0.5, 0.5267], ["Ga", 0.1667, 0.8333, 0.5267], ["Ga", 0.0, 0.0, 0.5267], ["Ga", 0.1667, 0.3333, 0.5267], ["Ga", 0.3333, 0.6667, 0.5267], ["Ga", 0.3333, 0.1667, 0.5267], ["Ga", 0.5, 0.5, 0.5267], ["Ga", 0.6667, 0.8333, 0.5267], ["Ga", 0.5, 0.0, 0.5267], ["Ga", 0.6667, 0.3333, 0.5267], ["Ga", 0.8333, 0.6667, 0.5267], ["Ga", 0.8333, 0.1667, 0.5267], ["N", 0.1667, 0.6667, 0.5119], ["N", 0.3333, 1.0, 0.5119], ["N", 0.1667, 0.1667, 0.5119], ["N", 0.3333, 0.5, 0.5119], ["N", 0.5, 0.8333, 0.5119], ["N", 0.5, 0.3333, 0.5119], ["N", 0.6667, 0.6667, 0.5119], ["N", 0.8333, 1.0, 0.5119], ["N", 0.6667, 0.1667, 0.5119], ["N", 0.8333, 0.5, 0.5119], ["N", 0.0, 0.8333, 0.5119], ["N", 1.0, 0.3333, 0.5119], ["Ga", 0.1667, 0.6667, 0.4669], ["Ga", 0.3333, 1.0, 0.4669], ["Ga", 0.1667, 0.1667, 0.4669], ["Ga", 0.3333, 0.5, 0.4669], ["Ga", 0.5, 0.8333, 0.4669], ["Ga", 0.5, 0.3333, 0.4669], ["Ga", 0.6667, 0.6667, 0.4669], ["Ga", 0.8333, 1.0, 0.4669], ["Ga", 0.6667, 0.1667, 0.4669], ["Ga", 0.8333, 0.5, 0.4669], ["Ga", 0.0, 0.8333, 0.4669], ["Ga", 1.0, 0.3333, 0.4669], ["N", 0.0, 0.5, 0.4521], ["N", 0.1667, 0.8333, 0.4521], ["N", 0.0, 0.0, 0.4521], ["N", 0.1667, 0.3333, 0.4521], ["N", 0.3333, 0.6667, 0.4521], ["N", 0.3333, 0.1667, 0.4521], ["N", 0.5, 0.5, 0.4521], ["N", 0.6667, 0.8333, 0.4521], ["N", 0.5, 0.0, 0.4521], ["N", 0.6667, 0.3333, 0.4521], ["N", 0.8333, 0.6667, 0.4521], ["N", 0.8333, 0.1667, 0.4521], ["Ga", 0.0, 0.5, 0.407], ["Ga", 0.1667, 0.8333, 0.407], ["Ga", 0.0, 0.0, 0.407], ["Ga", 0.1667, 0.3333, 0.407], ["Ga", 0.3333, 0.6667, 0.407], ["Ga", 0.3333, 0.1667, 0.407], ["Ga", 0.5, 0.5, 0.407], ["Ga", 0.6667, 0.8333, 0.407], ["Ga", 0.5, 0.0, 0.407], ["Ga", 0.6667, 0.3333, 0.407], ["Ga", 0.8333, 0.6667, 0.407], ["Ga", 0.8333, 0.1667, 0.407], ["N", 0.1667, 0.6667, 0.3923], ["N", 0.3333, 1.0, 0.3923], ["N", 0.1667, 0.1667, 0.3923], ["N", 0.3333, 0.5, 0.3923], ["N", 0.5, 0.8333, 0.3923], ["N", 0.5, 0.3333, 0.3923], ["N", 0.6667, 0.6667, 0.3923], ["N", 0.8333, 1.0, 0.3923], ["N", 0.6667, 0.1667, 0.3923], ["N", 0.8333, 0.5, 0.3923], ["N", 0.0, 0.8333, 0.3923], ["N", 1.0, 0.3333, 0.3923], ["H", 0.3333, 1.0, 0.3688], ["H", 0.1667, 0.1667, 0.3688], ["H", 0.3333, 0.5, 0.3688], ["H", 0.5, 0.8333, 0.3688], ["H", 0.6667, 0.6667, 0.3688], ["H", 0.6667, 0.1667, 0.3688], ["H", 0.8333, 0.5, 0.3688], ["H", 0.0, 0.8333, 0.3688], ["H", 1.0, 0.3333, 0.3688], ["Ga", 0.002, 0.5002, 0.001], ["Ga", 0.171, 0.8345, 0.0006], ["Ga", 0.0039, 0.0057, 0.9989], ["Ga", 0.1775, 0.3413, 0.9973], ["Ga", 0.3365, 0.665, 0.0014], ["Ga", 0.3368, 0.1674, 0.0006], ["Ga", 0.5154, 0.5031, 0.997], ["Ga", 0.6697, 0.8333, 0.0011], ["Ga", 0.5029, 0.999, 0.0026], ["Ga", 0.6649, 0.3299, 0.0036], ["Ga", 0.8373, 0.67, 0.9985], ["Ga", 0.8374, 0.1651, 0.0006], ["N", 0.1691, 0.6669, 0.0151], ["N", 0.3356, 0.0013, 0.0157], ["N", 0.1716, 0.1723, 0.0133], ["N", 0.3446, 0.5023, 0.0134], ["N", 0.5016, 0.8322, 0.0154], ["N", 0.5003, 0.3331, 0.0156], ["N", 0.6733, 0.6694, 0.0151], ["N", 0.8379, 0.0008, 0.0153], ["N", 0.6707, 0.1641, 0.0163], ["N", 0.8335, 0.501, 0.0147], ["N", 0.005, 0.8375, 0.0137], ["N", 0.0078, 0.3336, 0.0141], ["Ga", 0.1669, 0.6668, 0.06], ["Ga", 0.3332, 0.0003, 0.0603], ["Ga", 0.167, 0.1678, 0.059], ["Ga", 0.3352, 0.4996, 0.059], ["Ga", 0.5003, 0.833, 0.0602], ["Ga", 0.4994, 0.3338, 0.0601], ["Ga", 0.6673, 0.6664, 0.0595], ["Ga", 0.8341, 0.0001, 0.0599], ["Ga", 0.6674, 0.166, 0.0607], ["Ga", 0.8335, 0.5011, 0.0598], ["Ga", 0.0002, 0.8339, 0.0591], ["Ga", 0.0016, 0.3331, 0.0593], ["N", 0.0, 0.5, 0.0746], ["N", 0.1667, 0.8333, 0.0746], ["N", 0.0, 0.0, 0.0746], ["N", 0.1667, 0.3333, 0.0746], ["N", 0.3333, 0.6667, 0.0746], ["N", 0.3333, 0.1667, 0.0746], ["N", 0.5, 0.5, 0.0746], ["N", 0.6667, 0.8333, 0.0746], ["N", 0.5, 0.0, 0.0746], ["N", 0.6667, 0.3333, 0.0746], ["N", 0.8333, 0.6667, 0.0746], ["N", 0.8333, 0.1667, 0.0746], ["Ga", 0.0, 0.5, 0.1197], ["Ga", 0.1667, 0.8333, 0.1197], ["Ga", 0.0, 0.0, 0.1197], ["Ga", 0.1667, 0.3333, 0.1197], ["Ga", 0.3333, 0.6667, 0.1197], ["Ga", 0.3333, 0.1667, 0.1197], ["Ga", 0.5, 0.5, 0.1197], ["Ga", 0.6667, 0.8333, 0.1197], ["Ga", 0.5, 0.0, 0.1197], ["Ga", 0.6667, 0.3333, 0.1197], ["Ga", 0.8333, 0.6667, 0.1197], ["Ga", 0.8333, 0.1667, 0.1197], ["N", 0.1667, 0.6667, 0.1344], ["N", 0.3333, 1.0, 0.1344], ["N", 0.1667, 0.1667, 0.1344], ["N", 0.3333, 0.5, 0.1344], ["N", 0.5, 0.8333, 0.1344], ["N", 0.5, 0.3333, 0.1344], ["N", 0.6667, 0.6667, 0.1344], ["N", 0.8333, 1.0, 0.1344], ["N", 0.6667, 0.1667, 0.1344], ["N", 0.8333, 0.5, 0.1344], ["N", 0.0, 0.8333, 0.1344], ["N", 1.0, 0.3333, 0.1344], ["Ga", 0.1667, 0.6667, 0.1795], ["Ga", 0.3333, 1.0, 0.1795], ["Ga", 0.1667, 0.1667, 0.1795], ["Ga", 0.3333, 0.5, 0.1795], ["Ga", 0.5, 0.8333, 0.1795], ["Ga", 0.5, 0.3333, 0.1795], ["Ga", 0.6667, 0.6667, 0.1795], ["Ga", 0.8333, 1.0, 0.1795], ["Ga", 0.6667, 0.1667, 0.1795], ["Ga", 0.8333, 0.5, 0.1795], ["Ga", 0.0, 0.8333, 0.1795], ["Ga", 1.0, 0.3333, 0.1795], ["N", 0.0, 0.5, 0.1942], ["N", 0.1667, 0.8333, 0.1942], ["N", 0.0, 0.0, 0.1942], ["N", 0.1667, 0.3333, 0.1942], ["N", 0.3333, 0.6667, 0.1942], ["N", 0.3333, 0.1667, 0.1942], ["N", 0.5, 0.5, 0.1942], ["N", 0.6667, 0.8333, 0.1942], ["N", 0.5, 0.0, 0.1942], ["N", 0.6667, 0.3333, 0.1942], ["N", 0.8333, 0.6667, 0.1942], ["N", 0.8333, 0.1667, 0.1942], ["Ga", 0.0, 0.5, 0.2393], ["Ga", 0.1667, 0.8333, 0.2393], ["Ga", 0.0, 0.0, 0.2393], ["Ga", 0.1667, 0.3333, 0.2393], ["Ga", 0.3333, 0.6667, 0.2393], ["Ga", 0.3333, 0.1667, 0.2393], ["Ga", 0.5, 0.5, 0.2393], ["Ga", 0.6667, 0.8333, 0.2393], ["Ga", 0.5, 0.0, 0.2393], ["Ga", 0.6667, 0.3333, 0.2393], ["Ga", 0.8333, 0.6667, 0.2393], ["Ga", 0.8333, 0.1667, 0.2393], ["N", 0.1667, 0.6667, 0.2541], ["N", 0.3333, 1.0, 0.2541], ["N", 0.1667, 0.1667, 0.2541], ["N", 0.3333, 0.5, 0.2541], ["N", 0.5, 0.8333, 0.2541], ["N", 0.5, 0.3333, 0.2541], ["N", 0.6667, 0.6667, 0.2541], ["N", 0.8333, 1.0, 0.2541], ["N", 0.6667, 0.1667, 0.2541], ["N", 0.8333, 0.5, 0.2541], ["N", 0.0, 0.8333, 0.2541], ["N", 1.0, 0.3333, 0.2541], ["H", 0.3333, 1.0, 0.2776], ["H", 0.1667, 0.1667, 0.2776], ["H", 0.3333, 0.5, 0.2776], ["H", 0.5, 0.8333, 0.2776], ["H", 0.6667, 0.6667, 0.2776], ["H", 0.6667, 0.1667, 0.2776], ["H", 0.8333, 0.5, 0.2776], ["H", 0.0, 0.8333, 0.2776], ["H", 1.0, 0.3333, 0.2776], ["O", 0.9791, 0.7136, 0.7328], ["Hf", 0.8302, 0.5287, 0.7179], ["O", 0.4401, 0.0851, 0.8264], ["O", 0.0215, 0.8734, 0.792], ["O", 0.2918, 0.138, 0.7821], ["O", 0.1431, 0.4082, 0.8415], ["O", 0.387, 0.8891, 0.7893], ["O", 0.7587, 0.7956, 0.7387], ["O", 0.4891, 0.999, 0.6883], ["O", 0.3335, 0.8351, 0.7298], ["O", 0.6272, 0.4835, 0.7334], ["O", 0.6649, 0.7769, 0.8504], ["O", 0.43, 0.6053, 0.9032], ["Al", 0.4905, 0.1447, 0.9432], ["O", 0.8305, 0.24, 0.901], ["Hf", 0.1273, 0.0822, 0.8565], ["O", 0.8587, 0.1615, 0.7406], ["O", 0.0053, 0.55, 0.6899], ["Al", 0.6226, 0.641, 0.7151], ["O", 0.4985, 0.1741, 0.7362], ["O", 0.1848, 0.8365, 0.9571], ["Hf", 0.2346, 0.2169, 0.926], ["O", 0.4693, 0.9849, 0.9597], ["O", 0.0919, 0.2083, 0.8928], ["Hf", 0.2729, 0.4411, 0.7264], ["Hf", 0.1464, 0.6564, 0.8857], ["Al", 0.1822, 0.684, 0.7076], ["O", 0.6692, 0.2834, 0.8524], ["O", 0.7741, 0.6414, 0.6884], ["O", 0.5846, 0.953, 0.8408], ["O", 0.7884, 0.3648, 0.7469], ["Al", 0.7737, 0.9642, 0.8375], ["Al", 0.9286, 0.6961, 0.8091], ["O", 0.1982, 0.0074, 0.7298], ["Al", 0.4609, 0.2922, 0.7672], ["O", 0.8256, 0.1562, 0.9578], ["O", 0.2474, 0.5452, 0.793], ["Hf", 0.932, 0.1666, 0.7827], ["O", 0.3536, 0.2996, 0.7347], ["Al", 0.0506, 0.8706, 0.7114], ["O", 0.0274, 0.7267, 0.901], ["Hf", 0.4621, 0.7469, 0.868], ["O", 0.1071, 0.7158, 0.8053], ["Al", 0.8672, 0.8611, 0.7744], ["O", 0.873, 0.6897, 0.8495], ["O", 0.8103, 0.9645, 0.7976], ["Hf", 0.2534, 0.3573, 0.8113], ["Al", 0.3356, 0.8269, 0.9435], ["O", 0.3378, 0.7946, 0.9044], ["Hf", 0.367, 0.7152, 0.767], ["O", 0.2265, 0.3717, 0.9539], ["Hf", 0.7782, 0.49, 0.8649], ["O", 0.4283, 0.5583, 0.8468], ["O", 0.9472, 0.3496, 0.7943], ["Hf", 0.0038, 0.3067, 0.8735], ["O", 0.1396, 0.4899, 0.9069], ["O", 0.6311, 0.8099, 0.6886], ["O", 0.6778, 0.6074, 0.8938], ["O", 0.8592, 0.6892, 0.9559], ["Al", 0.1817, 0.1379, 0.7515], ["O", 0.0131, 0.0234, 0.956], ["O", 0.585, 0.4536, 0.8477], ["O", 0.3803, 0.1699, 0.6859], ["Hf", 0.2343, 0.9411, 0.8033], ["Al", 0.5011, 0.3316, 0.707], ["O", 0.8622, 0.8591, 0.9102], ["Al", 0.7662, 0.3384, 0.7889], ["O", 0.1674, 0.0299, 0.9045], ["O", 0.6424, 0.2784, 0.9621], ["O", 0.6166, 0.9576, 0.7325], ["O", 0.9165, 0.9525, 0.8555], ["O", 0.3902, 0.3449, 0.9021], ["Al", 0.2889, 0.5324, 0.9306], ["O", 0.4862, 0.4818, 0.6889], ["O", 0.571, 0.5045, 0.9577], ["Hf", 0.0774, 0.5275, 0.8161], ["O", 0.6747, 0.845, 0.9596], ["Al", 0.7113, 0.5698, 0.9324], ["O", 0.3301, 0.6984, 0.6844], ["O", 0.6718, 0.3344, 0.6902], ["O", 0.5902, 0.3182, 0.7945], ["O", 0.3244, 0.6698, 0.9583], ["Hf", 0.7925, 0.9796, 0.931], ["Al", 0.4831, 0.8383, 0.7055], ["Hf", 0.8202, 0.3345, 0.9387], ["O", 0.6513, 0.9425, 0.8983], ["O", 0.8581, 0.5044, 0.8114], ["Al", 0.4903, 0.4967, 0.8795], ["O", 0.4409, 0.4355, 0.7884], ["Al", 0.808, 0.7803, 0.8725], ["O", 0.9663, 0.9528, 0.6902], ["Hf", 0.6517, 0.1136, 0.8749], ["O", 0.4587, 0.6397, 0.7327], ["O", 0.1932, 0.5687, 0.7362], ["Hf", 0.5802, 0.613, 0.8109], ["Hf", 0.814, 0.9812, 0.7174], ["O", 0.077, 0.1677, 0.8176], ["O", 0.7705, 0.4587, 0.913], ["O", 0.7853, 0.1228, 0.687], ["Hf", 0.0326, 0.8613, 0.9306], ["O", 0.1693, 0.838, 0.6875], ["O", 0.9797, 0.475, 0.9599], ["Hf", 0.6852, 0.1698, 0.7237], ["O", 0.2732, 0.6932, 0.85], ["O", 0.3254, 0.2528, 0.8404], ["Al", 0.3564, 0.0222, 0.7122], ["O", 0.7718, 0.6893, 0.7932], ["O", 0.5365, 0.1363, 0.9063], ["Al", 0.54, 0.0229, 0.8071], ["O", 0.5263, 0.7363, 0.7926], ["O", 0.984, 0.0282, 0.7517], ["O", 0.8421, 0.1463, 0.8497], ["O", 0.3489, 0.1639, 0.9571], ["O", 0.1759, 0.9439, 0.8451], ["O", 0.9771, 0.4906, 0.8621], ["Al", 0.5048, 0.2691, 0.8325], ["O", 0.6962, 0.147, 0.7891], ["O", 0.1557, 0.2901, 0.7641], ["O", 0.1725, 0.3496, 0.6901]]}, "definitions": "The barrier for holes is the channel's valence edge less the insulator's, and that for electrons is the insulator's conduction edge less the channel's. By our own rule, the glass's valence edge passes over one filled level for every 20 anions, which in oxides usually puts it 0.2 to 0.7 eV under the highest, and with nitrogen can put it further. Its conduction edge passes over up to as many empty levels that are spread over fewer than ten atoms.", "run_times": ["r²SCAN and HSE06 on the channel's crystal (4 atoms): 11 s on 16 vCPUs (Intel Xeon).", "melt, quench and vibrations of the glass with PET-MAD, 6 runs (110 atoms): 1,183 to 3,055 s each on 4 vCPUs (AMD EPYC, Intel Xeon).", "r²SCAN relaxation of the glass in the DFT code, 6 runs (110 atoms): 103 to 421 s each on 16 vCPUs (AMD EPYC, Intel Xeon).", "levels of the glass in the DFT code, once with HSE06 and twice with dielectric-dependent PBE0, 6 runs (110 atoms): 289 to 497 s each on 16 vCPUs (AMD EPYC).", "melt and quench of the insulator on the channel with PET-MAD, 10 runs (287 atoms): 749 to 2,307 s each on 16 vCPUs (AMD EPYC, Intel Xeon).", "r²SCAN relaxation of the stack in the DFT code, 10 runs (377 atoms): 410 to 819 s each on 16 vCPUs (AMD EPYC, Intel Xeon)."]}